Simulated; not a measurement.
{"formula": "LiF", "space_group": "Fm-3m", "property": "sound speeds, the Debye temperature, and rough estimates of the thermal conductivity", "method": {"name": "Christoffel's equation for sound, starting from the crystal as relaxed in revPBE", "program": "dft", "run_in": "revPBE", "by_quantity": ["Debye temperature, longitudinal speed of sound, transverse speed of sound: revPBE, from the elastic constants"], "in_general": "The elastic constants, from strained cells in the ground state's own method, give the speeds and the Debye temperature. Cahill's model gives the conductivity of a glass, and Slack's formula a rough one for the crystal, with no scattering calculated and the anharmonicity guessed from Poisson's ratio. In our test on 51 measured crystals, with r²SCAN's elastic constants, Slack's was typically off by a factor of 2.6, either way. The ground state's own program gives the stresses. Our own scripts fit the elastic constants to them, and apply the published formulas."}, "structure": {"cell": {"a": 4.144}, "sites": [["Li", "4a", 0, 0, 0], ["F", "4b", 0.5, 0.5, 0.5]], "relaxed_in": "revPBE", "starting_structure": "a measured one from the Crystallography Open Database"}, "values": {"longitudinal_sound_speed_of_a_polycrystal_in_km/s": 6.78, "shear_sound_speed_of_a_polycrystal_in_km/s": 4.04, "Debye_mean_of_the_sound_speeds_in_km/s": 4.4, "highest_sound_speed_in_any_direction_in_km/s": 7.44, "lowest_sound_speed_in_any_direction_in_km/s": 3.09, "acoustic_impedance_of_a_polycrystal_in_MRayl": 16.4, "Debye_temperature_from_the_elastic_constants_in_K": 632, "least_lattice_thermal_conductivity_at_300_K_by_Cahill's_model_in_W/(m_K)": 1.5, "lattice_thermal_conductivity_at_300_K_by_Slack's_formula_in_W/(m_K)": 24.2}, "notes_on_the_results": {"notes": ["Sound, from the elastic constants by the DFT code's revPBE: in a polycrystal 6.78 km/s lengthwise and 4.04 in shear, from a bulk modulus of 58.5 GPa, a shear modulus of 39.5 GPa and a density of 2.42 g/cm³. Its acoustic impedance is 16.4 MRayl.", "The three waves' speeds in km/s are 6.08, 4.83 and 4.83 along a. Over all directions they range from 3.09 to 7.44.", "Debye temperature: 632 K, from a mean speed of 4.40 km/s, which is over the single crystal's directions and weights the slowest waves most.", "Cahill's model gives 1.50 W/(m K) at 300 K for the conductivity that its lattice would have as a glass, which is roughly the least that it could have.", "Slack's formula gives 24 W/(m K) at 300 K, for 2 atoms in the primitive cell and a Grüneisen parameter of 1.38, which is only guessed from Poisson's ratio, 0.22. No scattering of phonons was calculated."]}, "run_times": {"this_calculation": ["revPBE relaxation in a fixed cell for the elastic constants, 2 runs (2 atoms, 10×10×10 k-mesh, 1 step): 1 to 2 s each on 4 vCPUs (Intel Xeon)."]}}